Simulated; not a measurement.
{"property": "hyperfine couplings of a paramagnetic defect, as ESR and ENDOR would see them", "host": "rutile TiO₂", "formula": "TiO2", "defect": "Ru on a site of Ti", "symbol": "Ru_Ti", "charge": 1, "spin_S": "3/2", "method": "Every coupling is calculated by DFT, and not measured, in the plane-wave PAW program VASP 6.6.1 (a patched build), with the tensors as in Szász, Hornos, Marsman and Gali (Phys. Rev. B 88, 075202). Each is under its method's name: the screened hybrid HSE06; DD-PBE0, an unscreened hybrid with a share of 1/ε∞ = 0.143 of exact exchange (with ε∞ from r²SCAN in our DFT code); the meta-GGA r²SCAN; or the GGA PBEsol. With less exact exchange a trapped carrier tends to spread further. The cell has 144 sites, on r²SCAN's lattice from our DFT code, with the Γ point alone, a cutoff of 400 eV and the PAW files O, Ru_sv_GW and Ti_sv. The starting structure and the spin came from an earlier search over sites, shapes and spins, in r²SCAN and HSE06 in our DFT code. HSE06 relaxed it at that spin, aiming at forces under 0.05 eV/Å. Each method was then made self-consistent at that one structure and spin, from HSE06's orbitals. The contact term includes VASP's perturbative term for the core's polarisation at O, Ru and Ti, which VASP finds with a GGA's potential in every method. No zero-field splitting is given, since this method can't give one for spins on heavier atoms or on separate anions. The calculation is scalar-relativistic, with no spin–orbit coupling, and so has no g shift and no orbital term. It has no vibrations either. Nuclear spins, moments and abundances are from EasySpin's table, after Stone (IAEA INDC(NDS)-0658 and 0650).", "lab_check": "For transition-metal guests' own nuclei, the method missed its check against 28 measured couplings: HSE06's median error in a coupling's size was 39%, with 8 within 30%. DD-PBE0's was 39%, r²SCAN's 51% and PBEsol's 48%. Even the 16 d³ and d⁵ ions of V to Fe, which have little orbital moment, were all too small in size in HSE06, by 30 to 57%. The 5 d⁷ and d⁸ ions of Co, Ni and Cu, whose orbital term is left out, were all too large, by 15 to 216%. For nuclei other than transition-metal guests' own, the method passed its check against 73 measured couplings of 45 centres: HSE06's median error in a coupling's size was 7%, with 65 within 30%. DD-PBE0's was 7%, r²SCAN's 10% and PBEsol's 19%. HSE06's median error in 16 measured quadrupole couplings' sizes was 8%, and 58 of 71 centres had the point group of their source's model. Signs weren't checked, and many of the measured values were read from abstracts or from others' tables. Another 8 measured centres have no finished calculation.", "known_error": "In tests in HSE06 on a few centres, the largest coupling of the atom with the most spin changed by up to 7% in a cell twice as large (5 centres, in SiC, AlN, Si₃N₄ and HfO₂), by up to 3% with a higher cutoff and finer grids (9 centres), and by under 1% when relaxed further (10). In the first two of those tests, weaker couplings changed by up to 11% and 6%. All of those were at the Γ point. For five more centres in smaller cells of InGaZnO₄, In₂O₃ and ZnO, three of them at a mean-value point, the higher cutoff and finer grids changed none by over 4%. In narrower gaps the spin reaches further, and the errors are larger: for Se⁺ in Si, in PBEsol, 512 sites on a mesh changed the nearest Si's coupling by about 20%, and a weaker one by over a factor of two. Each PAW file was tested on a few small radicals or free ions, against all-electron X2C in PySCF in the same functional, with the coupling's operator by our own code. Each isotope below has VASP's error in a for the worst test with s-like spin, and for the worst with pure p or d spin, whose a comes from polarisation alone, where there was such a test. Those errors are percentages of the all-electron HSE06 value, and a positive one lies on the side away from zero. With p or d spin, much of r²SCAN's and PBEsol's difference from HSE06 in a is this error in the core's treatment, so b and the atoms' spins compare the functionals more fairly. The field gradients weren't tested in that way. Quadrupole couplings of B, Zn, Ga, Ge and In may be somewhat off. Searching 47 defects again, with three times the random moves, found a state that was over 0.1 eV lower at 5 of their 154 stable charges (3%), all in oxides.", "definitions": "Couplings are for H = S·A·I, with the state's whole spin S, and include the sign of the isotope's magnetic moment. The isotropic part a is the contact term. The axial part b is half of the dipolar principal value of largest size, so an axial tensor has a + 2b along its axis and a − b across it. At g = 2, 28.0 MHz splits a line by 1 mT. Vzz is the electric field gradient's principal value of largest size, and η is |Vxx − Vyy|/|Vzz|. In the methods other than HSE06, b and Vzz are from the principal values whose axes lie nearest to HSE06's. An atom's spin is the net spin, in electrons, of all the space that is nearer to it than to any other atom, so a vacancy's is shared among its neighbours. The parts by angular momentum are those within its PAW sphere, which misses much of a diffuse orbital and can take in some of a neighbour's. Places are in Å from the defect's middle. They and the axes are in the Cartesian frame of the primitive cell below. A small v is a vacancy.", "notes": ["Spin lies in the d shell of Ru. Except in high-spin d⁵ and octahedral d³, the missing orbital term can change its couplings by up to a factor of three, or even their sign.", "The quadrupole coupling of Ru may be somewhat off, through its PAW file."], "structure_in_HSE06": {"in_words": "One Ru lies on a 6-fold site of Ti, with 6 O at 1.92 to 1.96 Å.", "atoms_as_element_x_y_z_spin": ["Ru 0.00 0.00 0.00 2.08", "O 0.89 -0.89 -1.45 0.16", "O -0.89 0.89 -1.45 0.16", "O 0.89 -0.89 1.46 0.16", "O -0.89 0.89 1.46 0.16", "O 1.38 1.38 0.00 0.08", "O -1.38 -1.38 0.00 0.08"]}, "spin_on_all_atoms_by_element": {"HSE06": {"O": 0.88, "Ru": 2.08, "Ti": 0.04}, "DD-PBE0": {"O": 0.95, "Ru": 1.98, "Ti": 0.07}, "r²SCAN": {"O": 0.96, "Ru": 1.96, "Ti": 0.08}, "PBEsol": {"O": 1.07, "Ru": 1.79, "Ti": 0.14}}, "isotopes": {"¹⁰¹Ru": {"I": "5/2", "γ/2π_MHz/T": -2.195, "Q_barn": 0.46, "natural_abundance_percent": 17.06, "tests_on_radicals": {"with pure d spin": {"all_electron_a_in_HSE06_MHz": 149, "VASP's_error_percent": {"HSE06": 1, "r²SCAN": 4, "PBEsol": 0}}}}, "¹⁷O": {"I": "5/2", "γ/2π_MHz/T": -5.774, "Q_barn": -0.0256, "natural_abundance_percent": 0.038, "tests_on_radicals": {"with s-like spin": {"all_electron_a_in_HSE06_MHz": -275, "VASP's_error_percent": {"HSE06": 3, "r²SCAN": 15, "PBEsol": 6}}, "with pure p spin": {"all_electron_a_in_HSE06_MHz": -58.8, "VASP's_error_percent": {"HSE06": 5, "r²SCAN": 69, "PBEsol": 19}}, "VASP's_error_in_b_in_HSE06_percent": 2}}, "⁴⁷Ti": {"I": "5/2", "γ/2π_MHz/T": -2.404, "Q_barn": 0.302, "natural_abundance_percent": 7.44, "tests_on_radicals": {"with pure d spin": {"all_electron_a_in_HSE06_MHz": 54.8, "VASP's_error_percent": {"HSE06": 21, "r²SCAN": -7}}, "with s-like spin": {"all_electron_a_in_HSE06_MHz": -40.1, "VASP's_error_percent": {"HSE06": -18, "r²SCAN": 28, "PBEsol": -20}}, "VASP's_error_in_b_in_HSE06_percent": 6}}}, "about_the_shells": "No symmetry was imposed on the runs. The approximate point group has those of the crystal's operations that keep the nearby atoms within 0.07 Å (0.2 Å in a flexible network, if its bonds match), and the main spins and their couplings within 15%, in HSE06 or on a mesh if one was run. Spins and tensors are averaged over it, since the supercell and its k-point often have less symmetry than the defect. Where they split like nuclei by more than that, the group found is too low. A shell is the nuclei of one element that lie about as far from the defect's middle and whose principal values match within about 5% of the largest, by symmetry or by chance. Its values are their mean, and its place, neighbours and axis are those of one of them. Only the defect's own atoms, those with the most spin and the most strongly coupled are given, and none that lies nearly as close to the defect's image in the next cell. The values are for one frozen structure, whose spin can be gathered on fewer atoms than ESR finds. A real centre that hops or tunnels between like distortions shows their average, and one on another of the host's sites may differ.", "approximate_point_group": "D2h", "shells": [{"nucleus": "¹⁰¹Ru", "count": 1, "role": "the defect's own and the one with the most spin in HSE06", "place_Å": "0.00 0.00 0.00", "neighbours": "6 O at 1.92 to 1.96 Å", "spin_on_each_atom": {"HSE06": 2.082, "DD-PBE0": 1.98, "r²SCAN": 1.964, "PBEsol": 1.786}, "spin_in_its_sphere_in_HSE06": {"s": 0.008, "p": 0.006, "d": 2.057}, "isotropic_a_MHz": {"HSE06": 68.9, "DD-PBE0": 62.4, "r²SCAN": 64.5, "PBEsol": 43.2}, "core's_part_of_a_in_HSE06_MHz": 20.5, "axial_b_MHz": {"HSE06": 1.03, "DD-PBE0": 1.15, "r²SCAN": 1.0, "PBEsol": 1.35}, "principal_values_in_HSE06_MHz": [70.9, 68.5, 67.2], "axis_of_b_in_HSE06": "0.71 0.71 0.00", "quadrupole_coupling_eQVzz/h_MHz": {"HSE06": -28.6, "DD-PBE0": -24.9, "r²SCAN": -26.3, "PBEsol": -19.6}, "η_in_HSE06": 0.22}, {"nucleus": "¹⁷O", "count": 4, "place_Å": "-0.89 0.89 1.46", "from_the_nearest_atom_with_the_most_spin_Å": 1.93, "neighbours": "1 Ru at 1.93 Å and 2 Ti at 2.00 to 2.02 Å", "spin_on_each_atom": {"HSE06": 0.155, "DD-PBE0": 0.164, "r²SCAN": 0.163, "PBEsol": 0.175}, "spin_in_its_sphere_in_HSE06": {"s": 0.002, "p": 0.118}, "isotropic_a_MHz": {"HSE06": -3.67, "DD-PBE0": -2.64, "r²SCAN": -6.72, "PBEsol": -1.21}, "core's_part_of_a_in_HSE06_MHz": 6.82, "axial_b_MHz": {"HSE06": 4.92, "DD-PBE0": 4.89, "r²SCAN": 4.67, "PBEsol": 4.7}, "principal_values_in_HSE06_MHz": [-12.7, 6.17, -4.52], "quadrupole_coupling_eQVzz/h_MHz": {"HSE06": -3.62, "DD-PBE0": -3.34, "r²SCAN": -3.3, "PBEsol": -2.89}, "η_in_HSE06": 0.74}, {"nucleus": "¹⁷O", "count": 2, "place_Å": "-1.38 -1.38 0.00", "from_the_nearest_atom_with_the_most_spin_Å": 1.96, "neighbours": "1 Ru at 1.96 Å and 2 Ti at 1.99 Å", "spin_on_each_atom": {"HSE06": 0.083, "DD-PBE0": 0.088, "r²SCAN": 0.089, "PBEsol": 0.092}, "spin_in_its_sphere_in_HSE06": {"p": 0.056}, "isotropic_a_MHz": {"HSE06": -0.46, "DD-PBE0": -0.17, "r²SCAN": -2.8, "PBEsol": 0.41}, "core's_part_of_a_in_HSE06_MHz": 3.28, "axial_b_MHz": {"HSE06": 2.76, "DD-PBE0": 2.66, "r²SCAN": 2.59, "PBEsol": 2.42}, "principal_values_in_HSE06_MHz": [-5.96, 5.05, -0.48], "quadrupole_coupling_eQVzz/h_MHz": {"HSE06": -4.43, "DD-PBE0": -4.14, "r²SCAN": -4.0, "PBEsol": -3.65}, "η_in_HSE06": 0.46}, {"nucleus": "⁴⁷Ti", "count": 2, "place_Å": "0.01 0.01 3.01", "from_the_nearest_atom_with_the_most_spin_Å": 3.01, "neighbours": "6 O at 1.90 to 2.00 Å", "spin_on_each_atom": {"HSE06": 0.0, "DD-PBE0": 0.004, "r²SCAN": 0.005, "PBEsol": 0.012}, "spin_in_its_sphere_in_HSE06": {"s": 0.003, "p": 0.003, "d": -0.004}, "isotropic_a_MHz": {"HSE06": -3.5, "DD-PBE0": -3.69, "r²SCAN": -3.9, "PBEsol": -3.92}, "core's_part_of_a_in_HSE06_MHz": -0.07, "axial_b_MHz": {"HSE06": -0.45, "DD-PBE0": -0.47, "r²SCAN": -0.46, "PBEsol": -0.52}, "principal_values_in_HSE06_MHz": [-4.39, -3.23, -2.87], "axis_of_b_in_HSE06": "0.00 0.00 1.00", "quadrupole_coupling_eQVzz/h_MHz": {"HSE06": -16.9, "DD-PBE0": -15.8, "r²SCAN": -15.6, "PBEsol": -13.2}, "η_in_HSE06": 0.0}, {"nucleus": "⁴⁷Ti", "count": 4, "place_Å": "-2.32 2.31 1.47", "from_the_nearest_atom_with_the_most_spin_Å": 3.59, "neighbours": "6 O at 1.93 to 2.02 Å", "spin_on_each_atom": {"HSE06": 0.005, "DD-PBE0": 0.008, "r²SCAN": 0.008, "PBEsol": 0.013}, "spin_in_its_sphere_in_HSE06": {"s": 0.001, "p": 0.001, "d": 0.004}, "isotropic_a_MHz": {"HSE06": -0.75, "DD-PBE0": -0.84, "r²SCAN": -0.91, "PBEsol": -0.96}, "core's_part_of_a_in_HSE06_MHz": 0.07, "axial_b_MHz": {"HSE06": -0.17, "DD-PBE0": -0.18, "r²SCAN": -0.18, "PBEsol": -0.2}, "principal_values_in_HSE06_MHz": [-1.09, -0.59, -0.57], "axis_of_b_in_HSE06": "0.68 -0.68 -0.25", "quadrupole_coupling_eQVzz/h_MHz": {"HSE06": -20.8, "DD-PBE0": -19.9, "r²SCAN": -19.8, "PBEsol": -17.8}, "η_in_HSE06": 0.7}, {"nucleus": "¹⁷O", "count": 4, "place_Å": "1.40 1.40 2.95", "from_the_nearest_atom_with_the_most_spin_Å": 3.55, "neighbours": "3 Ti at 1.95 to 1.97 Å", "spin_on_each_atom": {"HSE06": 0.005, "DD-PBE0": 0.006, "r²SCAN": 0.006, "PBEsol": 0.009}, "spin_in_its_sphere_in_HSE06": {"p": 0.004}, "isotropic_a_MHz": {"HSE06": -0.3, "DD-PBE0": -0.36, "r²SCAN": -0.49, "PBEsol": -0.45}, "core's_part_of_a_in_HSE06_MHz": 0.24, "axial_b_MHz": {"HSE06": 0.24, "DD-PBE0": 0.27, "r²SCAN": 0.27, "PBEsol": 0.3}, "principal_values_in_HSE06_MHz": [-0.77, -0.31, 0.18], "quadrupole_coupling_eQVzz/h_MHz": {"HSE06": 1.73, "DD-PBE0": 1.48, "r²SCAN": 1.38, "PBEsol": 1.05}, "η_in_HSE06": 0.82}, {"nucleus": "¹⁷O", "count": 8, "place_Å": "-3.70 -0.90 1.48", "from_the_nearest_atom_with_the_most_spin_Å": 4.09, "neighbours": "3 Ti at 1.95 to 1.96 Å", "spin_on_each_atom": {"HSE06": 0.002, "DD-PBE0": 0.003, "r²SCAN": 0.003, "PBEsol": 0.004}, "spin_in_its_sphere_in_HSE06": {"p": 0.002}, "isotropic_a_MHz": {"HSE06": -0.16, "DD-PBE0": -0.15, "r²SCAN": -0.23, "PBEsol": -0.13}, "core's_part_of_a_in_HSE06_MHz": 0.11, "axial_b_MHz": {"HSE06": -0.26, "DD-PBE0": -0.27, "r²SCAN": -0.27, "PBEsol": -0.28}, "principal_values_in_HSE06_MHz": [-0.67, 0.11, 0.08], "axis_of_b_in_HSE06": "0.83 0.24 -0.51", "quadrupole_coupling_eQVzz/h_MHz": {"HSE06": 1.68, "DD-PBE0": 1.42, "r²SCAN": 1.32, "PBEsol": 0.97}, "η_in_HSE06": 0.89}, {"nucleus": "¹⁷O", "count": 8, "place_Å": "-3.19 1.40 2.95", "from_the_nearest_atom_with_the_most_spin_Å": 4.57, "neighbours": "3 Ti at 1.94 to 1.99 Å", "spin_on_each_atom": {"HSE06": 0.003, "DD-PBE0": 0.004, "r²SCAN": 0.004, "PBEsol": 0.005}, "spin_in_its_sphere_in_HSE06": {"p": 0.002}, "isotropic_a_MHz": {"HSE06": -0.11, "DD-PBE0": -0.11, "r²SCAN": -0.2, "PBEsol": -0.12}, "core's_part_of_a_in_HSE06_MHz": 0.14, "axial_b_MHz": {"HSE06": -0.24, "DD-PBE0": -0.28, "r²SCAN": -0.3, "PBEsol": -0.36}, "principal_values_in_HSE06_MHz": [-0.6, 0.17, 0.1], "axis_of_b_in_HSE06": "0.76 -0.46 -0.46", "quadrupole_coupling_eQVzz/h_MHz": {"HSE06": 1.56, "DD-PBE0": 1.3, "r²SCAN": 1.21, "PBEsol": 0.86}, "η_in_HSE06": 0.95}], "agreement_between_methods": {"about": "Each is against HSE06. The overlap is 1 − Σ|s − s′|/Σ(|s| + |s′|) over all atoms, and is 1 where their spins are the same. The counts and the mean are over the shells above that have a principal value of 5 MHz or more in HSE06, and the mean is of the changes' sizes, in the principal value whose axis lies nearest to that of HSE06's largest.", "DD-PBE0": {"overlap_of_the_atoms'_spins": 0.97, "shells_with_the_same_sign_of_a": "3 of 3", "same_strongest_shell": true, "mean_change_in_the_largest_principal_value_percent": 9}, "r²SCAN": {"overlap_of_the_atoms'_spins": 0.96, "shells_with_the_same_sign_of_a": "3 of 3", "same_strongest_shell": true, "mean_change_in_the_largest_principal_value_percent": 20}, "PBEsol": {"overlap_of_the_atoms'_spins": 0.9, "shells_with_the_same_sign_of_a": "2 of 3", "same_strongest_shell": true, "mean_change_in_the_largest_principal_value_percent": 30}}, "host_crystal": {"space_group": "P4_2/mnm", "primitive_cell_Å": ["0.0000 0.0000 2.9532", "4.5962 0.0000 0.0000", "0.0000 4.5962 0.0000"], "supercell_matrix": [[3, 0, 2], [-3, 2, 0], [-3, 0, 2]], "nearest_image_Å": 12.8}, "run_times": ["a rough start in PBEsol or PBEsol+U, an HSE06 relaxation, and the couplings in HSE06 and then in the three other methods, in VASP (144 atoms): 10,387 s on 16 vCPUs (AMD EPYC)."]}